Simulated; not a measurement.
{"formula": "YNb2N4", "space_group": "Cmcm", "property": "plasma frequency and Fermi velocity", "method": {"name": "r²SCAN", "program": "The DFT code and BoltzTraP2 26.3.1", "known_error": "In our tests on 28 metals, its plasma frequencies missed the measured ones by 13% in the median and were mostly too high, most of all in the magnets Fe and FeSn, at 1.7 and 2.6 times the measured."}, "notes": ["BoltzTraP2 interpolated the bands from 258 irreducible k-points. The sums over the Fermi surface are at 300 K, without spin–orbit coupling. The plasma frequency is Drude's, unscreened. All electrons are taken to have one mean free path λ, which isn't calculated. Correlations that make electrons heavier are left out."], "structure": {"cell": {"a": 3.122, "b": 10.196, "c": 10.31}, "sites": [["Y", "4c", 0, 0.1154, 0.25], ["Nb", "8f", 0, 0.3707, 0.0678], ["N", "4a", 0, 0, 0], ["N", "4c", 0, 0.4436, 0.25], ["N", "8f", 0, 0.2686, 0.6129]], "relaxed_in": "r²SCAN", "starting_structure": "a calculated one from the Open Quantum Materials Database"}, "values": {"plasma_frequency_eV": 2.66, "rms_fermi_velocity_1e5_m_per_s": 4.18, "resistivity_times_mean_free_path_1e-16_ohm_m2": 34.1, "lowest_plasma_frequency_eV": 1.33, "highest_plasma_frequency_eV": 4.14, "resistivity_times_mean_free_path_along_best_axis_1e-16_ohm_m2": 15.9, "resistivity_times_mean_free_path_along_worst_axis_1e-16_ohm_m2": 99.0}, "ground_state": {"method": "r²SCAN", "program": "dft", "energy_above_hull_meV_per_atom": 0, "magnetic_order": "none"}, "notes_on_the_results": {"notes": ["The plasma frequency is 4.14 eV along a, 1.54 along b and 1.33 along c, with a root mean square of 2.66. On their own k-mesh, these sums have 0.18 states per eV and atom at the Fermi level.", "The resistivity times λ is 15.9 × 10⁻¹⁶ Ω m² along a, 67.1 along c and 99.0 along b, with a harmonic mean of 34.1."]}, "run_times": {"this_property": ["r²SCAN single point with band energies, 3 runs (14 atoms, 324 k-points): from 10 s (bands at 96 k-points) to 23 s (bands at 320 k-points) on 16 vCPUs (AMD EPYC), summing to 47 s.", "BoltzTraP2, band interpolation and Boltzmann transport, 2 runs (14 atoms, 3 bands): 3 s (96 irreducible k-points) and 3 s (258 irreducible k-points) on 4 vCPUs (Intel Xeon).", "Together these used 13 vCPU-minutes."]}}